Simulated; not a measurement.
{"formula": "MgTi2O4", "space_group": "P2_1", "property": "effective masses", "method": {"name": "r²SCAN+U without spin–orbit coupling or phonons, as the bare bands' conductivity masses, averaged over each edge's carriers at 300 K", "program": "The DFT code and BoltzTraP2 26.3.1"}, "notes": ["A carrier's mass is the harmonic mean over directions.", "The distance to the next band is the least at one k-point, among the states within 0.1 eV of the edge.", "The moments are held in their order, which a real crystal may have lost at 300 K. Another order, even of nearly the same energy, can halve or double a heavy mass.", "These masses can depend strongly on the U, and with the same U two codes differed by a quarter in one of our tests. Real carriers in such a crystal may hop as small polarons, which are left out.", "The remaining notes are on the crystal's structure and ground state.", "r²SCAN+U can choose the wrong magnetic order, or give one to a crystal that really has none.", "A U can give moments to a compound with one d electron that really has none, as it does the metal SrVO₃, and VO₂, whose ions really pair.", "With a U, an order of the d orbitals can distort a crystal far more than it really does."], "caution": "Some of these results are doubtful; see the notes after them.", "values": {"electron_mass_mₑ": 3.7, "electron_masses_by_direction_mₑ": {"at 8° from [101]": 1.7, "at 22° from a": 5.6, "along b": 29}, "electron_density_of_states_mass_mₑ": 5.5, "effective_density_of_conduction_states_at_300_K_per_cm3": 3.2e+20, "distance_to_the_next_conduction_band_of_its_spin_eV": 0.0, "hole_mass_mₑ": 13, "hole_masses_by_direction_mₑ": {"at 22° from a": 6.7, "at 7° from [101]": 20, "along b": 32}, "hole_density_of_states_mass_mₑ": 14, "effective_density_of_valence_states_at_300_K_per_cm3": 1.3e+21, "distance_to_the_next_valence_band_of_its_spin_eV": 0.0}, "structure": {"cell": {"a": 3.002, "b": 9.738, "c": 5.249, "beta": 90.15}, "sites": [["Mg", "2a", 0.0078, 0, 0.1989], ["Ti", "2a", 0.0049, 0.782, 0.8102], ["Ti", "2a", 0.4918, 0.2209, 0.6878], ["O", "2a", 0.0048, 0.1417, 0.9055], ["O", "2a", 0.0138, 0.8488, 0.4681], ["O", "2a", 0.4927, 0.3769, 0.9737], ["O", "2a", 0.4943, 0.6379, 0.656]], "relaxed_in": "r²SCAN+U (U = 1.4 eV on Ti)", "starting_structure": "a calculated one from the Materials Project"}, "ground_state": {"method": "r²SCAN+U", "program": "dft", "energy_above_hull_meV_per_atom": 59, "magnetic_order": "antiferromagnetic"}, "notes_on_the_results": {"notes": ["The gap of these bands, 1.26 eV, is well under HSE06's, 2.12, but HSE06 can overstate the gaps of such compounds, so either may be the nearer.", "The magnetic cell is twice as large as the crystal's primitive cell. That folds the bands, so the next band can be the same one, brought from another wavevector.", "The remaining notes are on the crystal's structure and ground state.", "The crystal's relaxation began in space group Pmmn with 28 atoms in the primitive cell, and didn't keep that symmetry.", "The crystal lies 59 meV per atom above another structure of this formula, one from the Materials Project in space group P4_1."], "on_the_method": {"known_error": "We have no test on magnets or on bands as narrow as its electrons' and holes', whose masses depend strongly on the functional and the U, and whose real carriers often hop as small polarons."}}, "run_times": {"this_property": ["r²SCAN+U single point with band energies, 6 runs (28 atoms, 144 k-points, spin-polarised): from 26 s (bands at 1 k-point) to 4.8 min (bands at 320 k-points) on 16 vCPUs, summing to 13 min.", "BoltzTraP2, band interpolation and Boltzmann transport (28 atoms, 16 bands, 402 irreducible k-points): 8 s on 4 vCPUs (Intel Xeon).", "Together these used 3.4 vCPU-hours."]}}